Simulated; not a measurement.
{"formula": "YScTe", "space_group": "P4/nmm", "property": "magnetic moments under pressure", "method": {"name": "r²SCAN+rVV10, from cells of slightly less and more volume with the shape and atoms relaxed, at 0 K", "program": "dft", "known_error": "In our tests of r²SCAN on three strongly magnetic metals, the net moment's fall with pressure was within 12% of the measured one in two of them, but three times too small in YFe₂, and in 29 crystals whose d ln m/d ln V was 1 or more, another meta-GGA found no magnetic order in half, and typically differed by a factor of two in the rest."}, "notes": ["The values leave out spin–orbit coupling.", "The remaining notes are on the crystal's structure and ground state.", "r²SCAN+rVV10 can give a metal moments that are too large, or that the real one lacks, and can choose the wrong order."], "caution": "The crystal's structure or ground state is in some doubt; see the notes after the results.", "structure": {"origin_choice": 2, "cell": {"a": 4.224, "c": 8.385}, "sites": [["Y", "2c", 0.25, 0.25, 0.364], ["Sc", "2a", 0.75, 0.25, 0], ["Te", "2c", 0.25, 0.25, 0.7412]], "relaxed_in": "r²SCAN+rVV10", "starting_structure": "a calculated one from the Alexandria database"}, "values": {"log_moment_slope_with_log_volume": 0.56, "hydrostatic_bulk_modulus_GPa": 73.2}, "ground_state": {"method": "r²SCAN+rVV10", "program": "dft", "energy_above_hull_meV_per_atom": 0, "magnetic_order": "antiferromagnetic", "kind_of_order_is_decided_in_this_method": false}, "notes_on_the_results": {"notes": ["With 2% less and more volume (steps of 0.02 in ln V), and the shape and atoms relaxed, in the same magnetic order, the pressure changes by +1.53 and −1.40 GPa, which is a bulk modulus of 73.2 GPa. Each 1% of volume changes a by 0.33% and c by 0.35%.", "The integral of the spin density's size, which is 0.24 μB per atom, changes by −1.22% when squeezed and by +1.01% when stretched, so d ln m/d ln V is 0.56.", "The remaining notes are on the crystal's structure and ground state.", "The magnetic order is undecided, since the lowest states are too close to rank with confidence."]}, "run_times": {"this_property": ["r²SCAN+rVV10 relaxation in a fixed cell, 5 runs (12 atoms, 288 k-points, spin-polarised): from 14 s (1 step) to 21 s (4 steps) on 16 vCPUs (AMD EPYC), summing to 89 s."]}}